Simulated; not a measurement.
{"property": "hyperfine couplings of a paramagnetic defect, as ESR and ENDOR would see them", "host": "hexagonal La₂O₃", "formula": "La2O3", "defect": "N on a site of O next to Y on a site of La", "symbol": "N_O–Y_La", "charge": 0, "spin_S": "1/2", "lies_on": "site 1 of O's 2 kinds (6 La at a mean 2.73 Å in the crystal)", "method": "Every coupling is calculated by DFT, and not measured, in the plane-wave PAW program VASP 6.6.1 (a patched build), with the tensors as in Szász, Hornos, Marsman and Gali (Phys. Rev. B 88, 075202). Each is under its method's name: the screened hybrid HSE06; DD-PBE0, an unscreened hybrid with a share of 1/ε∞ = 0.225 of exact exchange (with ε∞ from r²SCAN in our DFT code); the meta-GGA r²SCAN; or the GGA PBEsol. With less exact exchange a trapped carrier tends to spread further. The cell has 120 sites, on r²SCAN's lattice from our DFT code, with the Γ point alone, a cutoff of 400 eV and the PAW files La_GW, N, O and Y_sv. The starting structure and the spin came from an earlier search over sites, shapes and spins, in r²SCAN and HSE06 in our DFT code. HSE06 relaxed it at that spin, aiming at forces under 0.05 eV/Å. Each method was then made self-consistent at that one structure and spin, from HSE06's orbitals. The contact term includes VASP's perturbative term for the core's polarisation at N and O, which VASP finds with a GGA's potential in every method. It leaves out the frozen core's polarisation at La and Y. No quadrupole coupling is given for La, as the field gradient there depends too much on the PAW file or on spin–orbit coupling. The calculation is scalar-relativistic, with no spin–orbit coupling, and so has no g shift and no orbital term. It has no vibrations either. Nuclear spins, moments and abundances are from EasySpin's table, after Stone (IAEA INDC(NDS)-0658 and 0650).", "lab_check": "For nuclei other than transition-metal guests' own, the method passed its check against 73 measured couplings of 45 centres: HSE06's median error in a coupling's size was 7%, with 65 within 30%. DD-PBE0's was 7%, r²SCAN's 10% and PBEsol's 19%. HSE06's median error in 16 measured quadrupole couplings' sizes was 8%, and 58 of 71 centres had the point group of their source's model. Signs weren't checked, and many of the measured values were read from abstracts or from others' tables. Another 8 measured centres have no finished calculation.", "known_error": "In tests in HSE06 on a few centres, the largest coupling of the atom with the most spin changed by up to 7% in a cell twice as large (5 centres, in SiC, AlN, Si₃N₄ and HfO₂), by up to 3% with a higher cutoff and finer grids (9 centres), and by under 1% when relaxed further (10). In the first two of those tests, weaker couplings changed by up to 11% and 6%. All of those were at the Γ point. For five more centres in smaller cells of InGaZnO₄, In₂O₃ and ZnO, three of them at a mean-value point, the higher cutoff and finer grids changed none by over 4%. In narrower gaps the spin reaches further, and the errors are larger: for Se⁺ in Si, in PBEsol, 512 sites on a mesh changed the nearest Si's coupling by about 20%, and a weaker one by over a factor of two. Each PAW file was tested on a few small radicals or free ions, against all-electron X2C in PySCF in the same functional, with the coupling's operator by our own code. Each isotope below has VASP's error in a for the worst test with s-like spin, and for the worst with pure p or d spin, whose a comes from polarisation alone, where there was such a test. Those errors are percentages of the all-electron HSE06 value, and a positive one lies on the side away from zero. With p or d spin, much of r²SCAN's and PBEsol's difference from HSE06 in a is this error in the core's treatment, so b and the atoms' spins compare the functionals more fairly. The field gradients weren't tested in that way. Quadrupole couplings of B, Zn, Ga, Ge and In may be somewhat off. Searching 61 defects again, with three times the random moves, found a lower state at 7 of their 183 stable charges (4%).", "definitions": "Couplings are for H = S·A·I, with the state's whole spin S, and include the sign of the isotope's magnetic moment. The isotropic part a is the contact term. The axial part b is half of the dipolar principal value of largest size, so an axial tensor has a + 2b along its axis and a − b across it. At g = 2, 28.0 MHz splits a line by 1 mT. Vzz is the electric field gradient's principal value of largest size, and η is |Vxx − Vyy|/|Vzz|. In the methods other than HSE06, b and Vzz are from the principal values whose axes lie nearest to HSE06's. An atom's spin is the net spin, in electrons, of all the space that is nearer to it than to any other atom, so a vacancy's is shared among its neighbours. The parts by angular momentum are those within its PAW sphere, which misses much of a diffuse orbital and can take in some of a neighbour's. Places are in Å from the defect's middle. They and the axes are in the Cartesian frame of the primitive cell below. A small v is a vacancy.", "notes": ["A list of an atom's neighbours stops at twelve, so more can lie within its range of lengths."], "structure_in_HSE06": {"in_words": "One N lies on a 6-fold site of O, with 1 Y at 2.69 Å, 5 La at 2.71 to 2.87 Å and 6 O at 3.05 to 3.20 Å. One Y lies on a 7-fold site of La, with 6 O at 2.24 to 2.73 Å and 1 N at 2.69 Å. Those two atoms are 2.69 Å apart.", "atoms_as_element_x_y_z_spin": ["N 0.94 -0.54 0.79 0.90", "Y -0.94 0.54 -0.79 0.00", "O -2.82 1.64 -1.33 0.00", "O -0.93 -1.64 -1.36 0.01", "O 0.95 1.63 -1.35 0.01", "O -0.94 0.54 -3.10 0.00", "O -2.82 -0.55 0.81 0.00", "La -0.96 -1.72 2.32 0.01", "La 1.01 1.70 2.32 0.01", "O -0.93 2.75 0.82 0.00", "La 3.00 0.57 -0.70 0.01", "La 1.01 -2.88 -0.70 0.01", "La 3.03 -1.74 2.34 0.00", "O -0.91 0.53 3.04 0.01", "O 2.98 -1.71 -1.33 0.01", "O 1.04 -2.85 3.00 0.00", "O 2.99 0.54 2.99 0.00", "La -2.88 1.67 -3.78 0.00", "La 1.01 1.66 -3.79 0.00", "La -0.93 -1.71 -3.79 0.00", "La -2.85 1.65 2.31 0.00"]}, "spin_on_all_atoms_by_element": {"HSE06": {"La": 0.04, "N": 0.9, "O": 0.07, "Y": 0.0}, "DD-PBE0": {"La": 0.04, "N": 0.89, "O": 0.07, "Y": 0.0}, "r²SCAN": {"La": 0.04, "N": 0.88, "O": 0.08, "Y": 0.0}, "PBEsol": {"La": 0.05, "N": 0.84, "O": 0.12, "Y": 0.0}}, "isotopes": {"¹⁴N": {"I": "1", "γ/2π_MHz/T": 3.078, "Q_barn": 0.02044, "natural_abundance_percent": 99.632, "tests_on_radicals": {"with s-like spin": {"all_electron_a_in_HSE06_MHz": 127, "VASP's_error_percent": {"HSE06": 2, "r²SCAN": 13, "PBEsol": 5}}, "with pure p spin": {"all_electron_a_in_HSE06_MHz": 26.2, "VASP's_error_percent": {"HSE06": 6, "r²SCAN": 67, "PBEsol": 22}}, "VASP's_error_in_b_in_HSE06_percent": 3}}, "⁸⁹Y": {"I": "1/2", "γ/2π_MHz/T": -2.095, "natural_abundance_percent": 100.0, "tests_on_radicals": {"with pure d spin": "none", "with s-like spin": {"all_electron_a_in_HSE06_MHz": -782, "VASP's_error_percent": {"HSE06": 3, "r²SCAN": 4, "PBEsol": 3}}, "VASP's_error_in_b_in_HSE06_percent": 8}}, "¹³⁹La": {"I": "7/2", "γ/2π_MHz/T": 6.061, "Q_barn": 0.2, "natural_abundance_percent": 99.91, "tests_on_radicals": {"with pure d spin": "none", "with s-like spin": {"all_electron_a_in_HSE06_MHz": 2920, "VASP's_error_percent": {"HSE06": -8, "r²SCAN": -11, "PBEsol": -17}}, "VASP's_error_in_b_in_HSE06_percent": -2}}, "¹⁷O": {"I": "5/2", "γ/2π_MHz/T": -5.774, "Q_barn": -0.0256, "natural_abundance_percent": 0.038, "tests_on_radicals": {"with s-like spin": {"all_electron_a_in_HSE06_MHz": -275, "VASP's_error_percent": {"HSE06": 3, "r²SCAN": 15, "PBEsol": 6}}, "with pure p spin": {"all_electron_a_in_HSE06_MHz": -58.8, "VASP's_error_percent": {"HSE06": 5, "r²SCAN": 69, "PBEsol": 19}}, "VASP's_error_in_b_in_HSE06_percent": 2}}}, "about_the_shells": "No symmetry was imposed on the runs. The approximate point group has those of the crystal's operations that keep the nearby atoms within 0.07 Å (0.2 Å in a flexible network, if its bonds match), and the main spins and their couplings within 15%, in HSE06 or on a mesh if one was run. Spins and tensors are averaged over it, since the supercell and its k-point often have less symmetry than the defect. Where they split like nuclei by more than that, the group found is too low. A shell is the nuclei of one element that lie about as far from the defect's middle and whose principal values match within about 5% of the largest, by symmetry or by chance. Its values are their mean, and its place, neighbours and axis are those of one of them. Only the defect's own atoms, those with the most spin and the most strongly coupled are given, and none that lies nearly as close to the defect's image in the next cell. The values are for one frozen structure, whose spin can be gathered on fewer atoms than ESR finds. A real centre that hops or tunnels between like distortions shows their average, and one on another of the host's sites may differ.", "approximate_point_group": "Cs", "shells": [{"nucleus": "¹⁴N", "count": 1, "role": "the defect's own and the one with the most spin in HSE06", "place_Å": "0.94 -0.54 0.79", "neighbours": "1 Y at 2.69 Å, 5 La at 2.71 to 2.87 Å and 2 O at 3.05 Å", "spin_on_each_atom": {"HSE06": 0.896, "DD-PBE0": 0.893, "r²SCAN": 0.883, "PBEsol": 0.837}, "spin_in_its_sphere_in_HSE06": {"s": 0.016, "p": 0.529}, "isotropic_a_MHz": {"HSE06": 13.3, "DD-PBE0": 12.9, "r²SCAN": 38.2, "PBEsol": 13.4}, "core's_part_of_a_in_HSE06_MHz": -37.8, "axial_b_MHz": {"HSE06": 35.7, "DD-PBE0": 35.7, "r²SCAN": 36.0, "PBEsol": 33.0}, "principal_values_in_HSE06_MHz": [84.7, -22.4, -22.4], "axis_of_b_in_HSE06": "-0.21 0.12 0.97", "quadrupole_coupling_eQVzz/h_MHz": {"HSE06": 6.16, "DD-PBE0": 6.16, "r²SCAN": 6.07, "PBEsol": 5.75}, "η_in_HSE06": 0.12}, {"nucleus": "⁸⁹Y", "count": 1, "role": "the defect's own", "place_Å": "-0.94 0.54 -0.79", "from_the_nearest_atom_with_the_most_spin_Å": 2.69, "neighbours": "6 O at 2.24 to 2.73 Å and 1 N at 2.69 Å", "spin_on_each_atom": {"HSE06": -0.002, "DD-PBE0": -0.002, "r²SCAN": -0.003, "PBEsol": -0.003}, "spin_in_its_sphere_in_HSE06": {"s": -0.001, "p": -0.001, "d": -0.002, "f": 0.001}, "isotropic_a_MHz": {"HSE06": 3.91, "DD-PBE0": 3.93, "r²SCAN": 4.95, "PBEsol": 4.44}, "axial_b_MHz": {"HSE06": -0.53, "DD-PBE0": -0.52, "r²SCAN": -0.47, "PBEsol": -0.4}, "principal_values_in_HSE06_MHz": [4.66, 4.22, 2.86], "axis_of_b_in_HSE06": "0.86 -0.50 0.09"}, {"nucleus": "¹³⁹La", "count": 2, "place_Å": "1.01 1.70 2.32", "from_the_nearest_atom_with_the_most_spin_Å": 2.71, "neighbours": "6 O at 2.36 to 2.72 Å and 1 N at 2.71 Å", "spin_on_each_atom": {"HSE06": 0.011, "DD-PBE0": 0.011, "r²SCAN": 0.011, "PBEsol": 0.013}, "spin_in_its_sphere_in_HSE06": {"s": 0.001, "p": 0.005, "d": 0.001, "f": 0.002}, "isotropic_a_MHz": {"HSE06": 23.9, "DD-PBE0": 23.2, "r²SCAN": 28.9, "PBEsol": 10.6}, "axial_b_MHz": {"HSE06": 14.3, "DD-PBE0": 14.5, "r²SCAN": 15.7, "PBEsol": 16.1}, "principal_values_in_HSE06_MHz": [52.6, 10.3, 8.85], "axis_of_b_in_HSE06": "0.06 0.94 0.34"}, {"nucleus": "¹³⁹La", "count": 2, "place_Å": "3.00 0.57 -0.70", "from_the_nearest_atom_with_the_most_spin_Å": 2.77, "neighbours": "6 O at 2.36 to 2.76 Å and 1 N at 2.77 Å", "spin_on_each_atom": {"HSE06": 0.009, "DD-PBE0": 0.009, "r²SCAN": 0.009, "PBEsol": 0.01}, "spin_in_its_sphere_in_HSE06": {"s": 0.001, "p": 0.004, "f": 0.002}, "isotropic_a_MHz": {"HSE06": 11.2, "DD-PBE0": 10.7, "r²SCAN": 14.7, "PBEsol": 0.03}, "axial_b_MHz": {"HSE06": 11.2, "DD-PBE0": 11.3, "r²SCAN": 12.3, "PBEsol": 12.3}, "principal_values_in_HSE06_MHz": [33.6, 0.82, -0.81], "axis_of_b_in_HSE06": "0.81 0.49 -0.31"}, {"nucleus": "¹³⁹La", "count": 1, "place_Å": "3.03 -1.74 2.34", "from_the_nearest_atom_with_the_most_spin_Å": 2.87, "neighbours": "6 O at 2.35 to 2.73 Å and 1 N at 2.87 Å", "spin_on_each_atom": {"HSE06": -0.001, "DD-PBE0": -0.001, "r²SCAN": -0.002, "PBEsol": -0.001}, "spin_in_its_sphere_in_HSE06": {"d": -0.002}, "isotropic_a_MHz": {"HSE06": -13.0, "DD-PBE0": -13.1, "r²SCAN": -15.3, "PBEsol": -15.4}, "axial_b_MHz": {"HSE06": 2.78, "DD-PBE0": 2.77, "r²SCAN": 2.77, "PBEsol": 2.53}, "principal_values_in_HSE06_MHz": [-17.2, -14.4, -7.45], "axis_of_b_in_HSE06": "0.86 -0.49 -0.16"}, {"nucleus": "¹⁷O", "count": 1, "place_Å": "-0.91 0.53 3.04", "from_the_nearest_atom_with_the_most_spin_Å": 3.1, "neighbours": "4 La at 2.36 to 2.40 Å", "spin_on_each_atom": {"HSE06": 0.01, "DD-PBE0": 0.011, "r²SCAN": 0.011, "PBEsol": 0.014}, "spin_in_its_sphere_in_HSE06": {"p": 0.007}, "isotropic_a_MHz": {"HSE06": -1.29, "DD-PBE0": -1.24, "r²SCAN": -1.84, "PBEsol": -0.76}, "core's_part_of_a_in_HSE06_MHz": 1.09, "axial_b_MHz": {"HSE06": -1.68, "DD-PBE0": -1.72, "r²SCAN": -1.93, "PBEsol": -2.16}, "principal_values_in_HSE06_MHz": [-4.65, 0.44, 0.34], "axis_of_b_in_HSE06": "-0.63 0.37 0.68", "quadrupole_coupling_eQVzz/h_MHz": {"HSE06": -0.2, "DD-PBE0": -0.2, "r²SCAN": -0.21, "PBEsol": -0.27}, "η_in_HSE06": 0.39}, {"nucleus": "¹⁷O", "count": 1, "place_Å": "2.98 -1.71 -1.33", "from_the_nearest_atom_with_the_most_spin_Å": 3.16, "neighbours": "4 La at 2.37 to 2.45 Å", "spin_on_each_atom": {"HSE06": 0.01, "DD-PBE0": 0.01, "r²SCAN": 0.011, "PBEsol": 0.014}, "spin_in_its_sphere_in_HSE06": {"p": 0.006}, "isotropic_a_MHz": {"HSE06": -1.33, "DD-PBE0": -1.29, "r²SCAN": -1.87, "PBEsol": -0.9}, "core's_part_of_a_in_HSE06_MHz": 1.06, "axial_b_MHz": {"HSE06": -1.6, "DD-PBE0": -1.64, "r²SCAN": -1.87, "PBEsol": -2.14}, "principal_values_in_HSE06_MHz": [-4.54, 0.31, 0.23], "axis_of_b_in_HSE06": "0.67 -0.39 -0.63", "quadrupole_coupling_eQVzz/h_MHz": {"HSE06": -0.53, "DD-PBE0": -0.53, "r²SCAN": -0.5, "PBEsol": -0.59}, "η_in_HSE06": 0.42}, {"nucleus": "¹⁷O", "count": 2, "place_Å": "1.03 3.96 2.99", "from_the_nearest_atom_with_the_most_spin_Å": 5.01, "neighbours": "4 La at 2.36 to 2.45 Å", "spin_on_each_atom": {"HSE06": 0.006, "DD-PBE0": 0.006, "r²SCAN": 0.008, "PBEsol": 0.012}, "spin_in_its_sphere_in_HSE06": {"p": 0.005}, "isotropic_a_MHz": {"HSE06": -2.25, "DD-PBE0": -2.22, "r²SCAN": -2.71, "PBEsol": -1.97}, "core's_part_of_a_in_HSE06_MHz": 0.9, "axial_b_MHz": {"HSE06": -1.13, "DD-PBE0": -1.15, "r²SCAN": -1.44, "PBEsol": -1.89}, "principal_values_in_HSE06_MHz": [-4.51, -1.13, -1.11], "axis_of_b_in_HSE06": "-0.02 0.97 0.26", "quadrupole_coupling_eQVzz/h_MHz": {"HSE06": -0.54, "DD-PBE0": -0.54, "r²SCAN": -0.48, "PBEsol": -0.53}, "η_in_HSE06": 0.14}], "agreement_between_methods": {"about": "Each is against HSE06. The overlap is 1 − Σ|s − s′|/Σ(|s| + |s′|) over all atoms, and is 1 where their spins are the same. The counts and the mean are over the shells above that have a principal value of 5 MHz or more in HSE06, and the mean is of the changes' sizes, in the principal value whose axis lies nearest to that of HSE06's largest. DD-PBE0 has nearly HSE06's share of exact exchange in this host, so their agreement is little test.", "DD-PBE0": {"overlap_of_the_atoms'_spins": 1.0, "shells_with_the_same_sign_of_a": "4 of 4", "same_strongest_shell": true, "mean_change_in_the_largest_principal_value_percent": 1}, "r²SCAN": {"overlap_of_the_atoms'_spins": 0.98, "shells_with_the_same_sign_of_a": "4 of 4", "same_strongest_shell": true, "mean_change_in_the_largest_principal_value_percent": 19}, "PBEsol": {"overlap_of_the_atoms'_spins": 0.94, "shells_with_the_same_sign_of_a": "4 of 4", "same_strongest_shell": true, "mean_change_in_the_largest_principal_value_percent": 16}}, "host_crystal": {"space_group": "P-3m1", "primitive_cell_Å": ["3.9352 0.0000 0.0000", "-1.9676 3.4080 0.0000", "0.0000 0.0000 6.1270"], "supercell_matrix": [[2, 4, 0], [2, -2, 0], [-1, -2, -2]], "nearest_image_Å": 13.6}, "run_times": ["a rough start in PBEsol or PBEsol+U, an HSE06 relaxation, and the couplings in HSE06 and then in the three other methods, in VASP (120 atoms): 17,617 s on 16 vCPUs (AMD EPYC)."]}